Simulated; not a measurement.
{"formula": "Y3CuSnSe7", "space_group": "P6_3", "property": "orbital make-up of the electronic states", "method": {"name": "r²SCAN, with Löwdin's projections of the states", "program": "our DFT code", "known_error": "In our tests on 61 crystals, our DFT code and VASP agreed within 0.05 eV on a centre and 1 point on a share nine times in ten, but another choice of orbitals often changes a share by 10 to 60% of itself, and typically moves a centre by 0.1 eV, or by 0.3 for an early metal's d and 0.7 for a metal's p."}, "notes": ["Our DFT code projects the states on free atoms' orbitals, made orthogonal by Löwdin's method, and our own script averages over energy, so counts and shares are approximate.", "A shell's centre is the mean energy of the middle 80% of its filled states, over all its element's atoms, and its marks are the means around their 10% and 90% points. Its count includes its share of the bonds, so a formally empty shell has one too.", "Energies are from the valence-band top, and states are counted down to −12 eV, or −17 for Y 4d, Sn 5s, Sn 5p and Se 4p. A shell may have gaps between its marks, so its centre is a mean and needn't be a level. Weight in a distant band can pull a mark far out, and the centre too.", "The shares of the highest filled and the lowest empty state are means over any states that are degenerate with them. Those within 0.3 eV can differ, since a flatter band nearby can outweigh that state.", "The rest of the states lies in shells that aren't named, such as most elements' outer s, or in no orbital, as between the atoms. Most metals' empty p shells aren't projected on, so their neighbours' counts and shares take in part of that weight.", "The d shell of Y is wide enough to take in part of the neighbours' states, so its weight in the filled states can be too high.", "These states are calculated without spin–orbit coupling, which would split Se 4p and Sn 5p.", "The remaining notes are on the crystal's structure and ground state.", "r²SCAN puts Cu's and Ag's filled d levels too high, so such a compound's gap is typically 0.6 to 1.1 eV too narrow, and can close."], "values": {"filled_shells": {"Y 4d": {"electrons_per_atom": 1.7, "centre_eV": null, "lower_mark_eV": null, "upper_mark_eV": -0.8}, "Cu 3d": {"electrons_per_atom": 9.7, "centre_eV": -1.69, "lower_mark_eV": -3.2, "upper_mark_eV": -0.5}, "Sn 5s": {"electrons_per_atom": 1.3, "centre_eV": -8.21, "lower_mark_eV": -13.6, "upper_mark_eV": -5.1}, "Sn 5p": {"electrons_per_atom": 2.0, "centre_eV": null, "lower_mark_eV": null, "upper_mark_eV": -1.9}, "Se 4p": {"electrons_per_atom": 4.7, "centre_eV": -2.5, "lower_mark_eV": -4.4, "upper_mark_eV": -0.8}}, "shares_within_0.3_eV_of_the_valence_band_top_percent": {"Se 4p": 61, "Cu 3d": 27, "Y 4d": 9, "the rest": 2}, "shares_within_0.3_eV_of_the_conduction_band_bottom_percent": {"Se 4p": 41, "Sn 5s": 26, "Y 4d": 20, "Sn 5p": 3, "Cu 3d": 1, "the rest": 9}, "shares_of_the_highest_filled_state_percent": {"Se 4p": 69, "Cu 3d": 24, "Y 4d": 5, "Sn 5p": 1, "the rest": 2}, "shares_of_the_lowest_empty_state_percent": {"Se 4p": 37, "Sn 5s": 29, "Y 4d": 19, "Sn 5p": 3, "the rest": 11}}, "structure": {"cell": {"a": 10.2, "c": 6.519}, "sites": [["Y", "6c", 0.1545, 0.3584, 0], ["Cu", "2a", 0, 0, 0.3942], ["Sn", "2b", "1/3", "2/3", 0.5707], ["Se", "2b", "1/3", "2/3", 0.1831], ["Se", "6c", 0.0802, 0.5585, 0.7513], ["Se", "6c", 0.1183, 0.2631, 0.4216]], "relaxed_in": "r²SCAN", "starting_structure": "a calculated one from the Materials Project"}, "ground_state": {"method": "r²SCAN", "program": "our DFT code", "energy_above_hull_meV_per_atom": 31, "magnetic_order": "none"}, "notes_on_the_results": {"notes": ["Part of Y 4d lies far down, among the s bands, which pull its lower mark down to −11.0 eV, and can pull its centre too, which comes out at −3.19 eV, so neither is given as a value.", "Part of Sn 5p lies far down, among the s bands, which pull its lower mark down to −12.9 eV, and can pull its centre too, which comes out at −5.54 eV, so neither is given as a value."]}, "run_times": {"this_property": ["Our DFT code, r²SCAN single point with density of states (24 atoms, 36 k-points, 441-point k-mesh for the density of states): 66 s on 16 vCPUs (AMD EPYC)."]}}